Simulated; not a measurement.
{"formula": "MgMnFeO4", "space_group": "P4_122", "property": "refractive index and optical absorption", "method": {"name": "r²SCAN+U by independent particles, moved to HSE06's gap, without excitons, local fields, phonons or spin–orbit coupling", "program": "dft", "known_error": "We have no test on magnets, and in our tests on 54 other crystals with direct gaps over 1.2 eV, it missed the refractive index measured below the gap by 3% on average."}, "notes": ["The onsets share the error of HSE06's gap. In our tests on 44 magnetic insulators of 3d metals, HSE06 missed the measured gap, mostly an edge of absorption, by 0.7 eV on average, and was usually too wide.", "The remaining notes are on the crystal's structure and ground state.", "In our tests on oxides, the gap in r²SCAN with a U missed measured ones by 0.5 eV on average, and was about as often too wide as too narrow.", "r²SCAN+U can choose the wrong magnetic order, or give one to a crystal that really has none."], "caution": "Some of these results are doubtful; see the notes after them.", "structure": {"cell": {"a": 5.857, "c": 8.847}, "sites": [["Mg", "4c", 0.2453, 0.2453, 0.375], ["Mn", "4a", 0, 0.2525, 0], ["Fe", "4b", 0.5, 0.2485, 0], ["O", "8d", 0.0287, 0.2436, 0.7525], ["O", "8d", 0.2447, 0.482, 0.9885]], "relaxed_in": "r²SCAN+U (U = 1.7 eV on Mn and 2.5 eV on Fe)", "starting_structure": "a calculated one from the Open Quantum Materials Database"}, "values": {"refractive_index_at_long_wavelengths": 2.04, "electronic_permittivity": 4.17, "refractive_index_at_589_nm": 2.13, "refractive_index_at_589_nm_by_polarisation": {"across c": 2.2, "along c": 1.98}, "birefringence_at_long_wavelengths": 0.181, "birefringence_at_589_nm": 0.216, "abbe_number": null, "onset_of_direct_absorption_at_1_per_μm_eV": 2.68, "onset_above_band_gap_eV": 0.41, "onset_of_direct_absorption_at_10_per_μm_eV": 3.45, "direct_absorption_at_589_nm_per_μm": 0, "efficiency_of_an_ideal_solar_cell_0.5_μm_thick_by_direct_absorption_percent": 8.0}, "ground_state": {"method": "r²SCAN+U", "program": "dft", "energy_above_hull_meV_per_atom": 37, "magnetic_order": "ferrimagnetic"}, "notes_on_the_results": {"notes": ["Every transition is moved up by 1.38 eV, which makes the least direct gap 2.34 eV, as in HSE06. The band gap in HSE06 is 2.26 eV, and without phonons nothing is absorbed between the two.", "The transition across r²SCAN+U's least direct gap, at M, is forbidden or nearly so: its Kane energy 2|p|²/m is under 0.01 eV. The first transition at that point whose mean Kane energy is 1 eV or more lies 2.71 eV higher.", "Direct absorption that is under 1 per μm, but can still matter in a thick piece, begins at the least direct gap of 2.34 eV.", "The polarisations' onsets lie close together: their spread, from where one reaches 1 per μm to where all do, is 0.04 eV.", "Up to 9 eV, the mean ε₂, smoothed by 0.1 eV, has peaks of 1.5 at 3.6 eV, 5.1 at 6.5 eV and 4.1 at 8.7 eV.", "The mean index rises by 0.1060 from 656 to 486 nm, for an Abbe number of 10.7, which doesn't count, since the crystal absorbs at or near those wavelengths.", "Sunlight (AM1.5G) offers 9.5 mA/cm² above the band gap of 2.26 eV, of which a film 500 nm thick on a mirror, with no reflection at its front, absorbs 4.5 by direct transitions. With only the radiative loss of a perfect absorber with that gap, a film's efficiency would be 8.0%. That is as uncertain as the absorption near the edge.", "The shift exceeds the gap that it corrects, so the strength of the absorption near the edge is uncertain. Where that absorption is strong, the index is uncertain too, even at long wavelengths. In a magnet one shift for all transitions is crude, and those within an ion's own shell, which colour many such crystals, are missing."]}, "run_times": {"this_property": ["HSE06 single point (28 atoms, 32 k-points, spin-polarised): 58 s on 16 vCPUs (AMD EPYC).", "r²SCAN+U single point with independent-particle optics (28 atoms, 150 k-points, 75-point k-mesh for the optics, 244 bands, k·p interpolation between the k-points, spin-polarised): 84 s on 16 vCPUs (AMD EPYC).", "r²SCAN+U single point with independent-particle optics (28 atoms, 150 k-points, 1 k-point for the optics, 75 empty bands, spin-polarised): 81 s on 16 vCPUs (AMD EPYC).", "Together these used 59 vCPU-minutes."]}}